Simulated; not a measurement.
{"formula": "La6RuIr2Pt", "space_group": "R3", "property": "optical response and colour of a metal", "method": {"name": "r²SCAN", "program": "dft", "known_error": "In our tests on 21 metals, its reflectance near 633 nm missed the measured one by 4 percentage points in the median, but by 19 to 28 in copper, TiN and AuAl₂, and in an earlier test by 38 in VN."}, "notes": ["The spectrum is that of independent particles, without local fields or spin–orbit coupling. The free electrons' damping isn't calculated, but taken as 0.1 eV. The transitions between bands are smeared by 0.1 eV, and their lifetimes, which would smooth peaks and dips, are left out.", "A reflectance is a flat surface's at normal incidence, and the colour is that of its mirror reflection in daylight. They and ε are means over polarisations. The film is free-standing and has that mean ε, and the sunlight is AM1.5G. The sphere is far smaller than the wavelength, and a value for a range is a mean over photon energy.", "r²SCAN misplaces the f levels of La, so the transitions from or to them are unreliable.", "The lowest plasmon is taken as the first energy at which ε₁ rises through zero with an ε₂ under 2, or under 5 if that zero is sharp. The strongest peak of energy loss can lie far higher. Over 8 eV ε₁ often grazes zero, so the plasmon can be many eV wide, and another zero could have counted. Its energy hasn't been tested against measurement."], "values": {"unscreened_plasma_energy_of_free_electrons_eV": 2.44, "least_unscreened_plasma_energy_over_polarisations_eV": 2.33, "polarisation_of_plasmon_and_onset": "along c", "lowest_plasmon_eV": 10.35, "interband_onset_eV": null, "reflectance_percent": {"450 nm": 49, "550 nm": 47, "633 nm": 47, "650 nm": 47}, "permittivity_at_633_nm": {"ε1": 4.6, "ε2": 18}, "interband_ε2": {"0.5 eV": 45, "0.75 eV": 33, "1 eV": 30, "1.25 eV": 24, "1.5 eV": 22, "2 eV": 18, "3 eV": 15, "5 eV": 7.8}, "colour_CIELAB": {"L*": 75, "a*": 0, "b*": -1, "C*": 2}, "sunlight_absorbed_by_an_opaque_piece_percent": 48, "daylight_through_a_10_nm_film_percent": 26, "width_of_hyperbolic_range_eV": 0.0, "absorption_of_a_small_sphere_in_water_um2_per_um3": {"400 to 700 nm": 14, "700 to 1350 nm": 5.9}, "mean_interband_ε2_from_800_to_2500_nm": 29}, "structure": {"cell": {"a": 7.246, "c": 19.83}, "sites": [["La", "9b", 0.004, 0.6588, 0], ["La", "9b", 0.0049, 0.3349, 0.1632], ["Ru", "3a", 0, 0, 0.4127], ["Ir", "3a", 0, 0, 0.248], ["Ir", "3a", 0, 0, 0.7501], ["Pt", "3a", 0, 0, 0.9154]], "relaxed_in": "r²SCAN", "starting_structure": "a calculated one from the Alexandria database"}, "ground_state": {"method": "r²SCAN", "program": "dft", "energy_above_hull_meV_per_atom": 46, "magnetic_order": "none"}, "notes_on_the_results": {"notes": ["The free electrons' plasma energy is 2.44 eV (2.3 across c and 2.7 along c). The plasmon is given for light polarised along c, where the crystal conducts best. That polarisation's ε₁ first rises through zero at 0.67 eV, but with an ε₂ of 30 that is too damped to count as a plasmon. The lowest zero that is sharp, or has little loss, is the plasmon at 10.35 eV.", "For light polarised along c, the ε₂ of the transitions between bands is already over 1 at 0.3 eV, the lowest energy that is looked at, so no onset is given. A clear window, in which it stays under 1 just above the plasmon, is looked for only where the plasmon lies under 5 eV.", "At 633 nm, depending on the polarisation, it reflects 45% across c and 53% along c, a contrast of 8 points.", "The absorption of a small sphere of it in water has no strong, clear peak between 0.5 and 5 eV, but rises to 70 μm² per μm³ by 5 eV. The sphere's plasmon needs ε₁ near −3.5 and a small ε₂.", "From 2.42 eV to 3.66 eV, ε₁ is negative for one polarisation and positive for another, and that is the widest of several such stretches. But to count as hyperbolic it has to be larger in size than ε₂ in both, and no such range is 0.05 eV wide. Within that stretch it comes nearest at 2.76 eV, where ε is 4.2 + 15i across c and −4.5 + 16i along c."]}, "run_times": {"this_property": ["r²SCAN single point with independent-particle optics (10 atoms, 6×6×6 k-mesh, 242 bands, k·p interpolation between the k-points): 4.8 min on 4 vCPUs (AMD EPYC)."]}}